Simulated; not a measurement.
{"formula": "La2NiAlO6", "space_group": "C2/m", "property": "electric field gradients and quadrupole couplings", "method": {"name": "r²SCAN+U (U = 2.4 eV on Ni)", "program": "our DFT code", "known_error": "In our tests on 74 crystals, none a known magnet or with a U, 83 quadrupole couplings lay typically 10% from the measured ones, but small ones can be far off, and in four salts with nearly degenerate d orbitals Fe's Mössbauer splittings were mostly 1.6 to 3 times too large."}, "notes": ["The gradients are for atoms at rest. Vzz is the tensor's principal value of largest size. A coupling is the size of eQVzz/h, for the isotope's tabulated quadrupole moment Q (Stone, IAEA, INDC(NDS)-0833, 2021). A site's number counts its element's sites in the structure's order.", "The gradient at Ni is less sure than the known error says. In our repeats of gradients over 0.3 × 10²¹ V/m² that passed our other checks, our DFT code's and VASP's sizes differed by over a quarter at 17 of 48 sites of Ni and 12 of 44 of Ir, against 4% of all others.", "The gradients are those of the magnetic state, whose order, uneven filling of the orbitals or slight distortion can give a site a gradient or an asymmetry that the structure's symmetry forbids. Where it makes a site's atoms differ, the largest is given. An NQR line leaves out the hyperfine field of that order, which would split it.", "The remaining notes are on the crystal's structure and ground state.", "In our tests on oxides, the gap in r²SCAN with a U missed measured ones by 0.5 eV on average, and was about as often too wide as too narrow.", "r²SCAN+U can choose the wrong magnetic order, or give one to a crystal that really has none."], "caution": "Some of these results are doubtful; see the notes after them.", "structure": {"cell": {"a": 9.422, "b": 5.333, "c": 5.379, "beta": 123.86}, "sites": [["La", "4i", 0.2518, 0, 0.7556], ["Ni", "2a", 0, 0, 0], ["Al", "2d", 0, 0.5, 0.5], ["O", "4i", 0.2647, 0, 0.3198], ["O", "8j", 0.0309, 0.2493, 0.7825]], "relaxed_in": "r²SCAN+U (U = 2.4 eV on Ni)", "starting_structure": "a calculated one from the Alexandria database"}, "values": {"sites": {"La": {"Vzz_1e21_V_per_m2": 6.02, "asymmetry": 0.99, "isotope": "139La", "quadrupole_coupling_size_MHz": 30.0, "highest_NQR_line_MHz": 5.75}, "Ni": {"Vzz_1e21_V_per_m2": -5.61, "asymmetry": 0.01, "isotope": "61Ni", "quadrupole_coupling_size_MHz": 22.0, "highest_NQR_line_MHz": 11.0}, "Al": {"Vzz_1e21_V_per_m2": -2.0, "asymmetry": 0.1, "Vzz_axis": "towards a neighbouring O", "isotope": "27Al", "quadrupole_coupling_size_MHz": 7.07, "highest_NQR_line_MHz": 2.12}, "O1": {"Vzz_1e21_V_per_m2": 3.43, "asymmetry": 0.28, "isotope": "17O", "quadrupole_coupling_size_MHz": 2.12, "highest_NQR_line_MHz": 0.627}, "O2": {"Vzz_1e21_V_per_m2": 8.47, "asymmetry": 0.05, "isotope": "17O", "quadrupole_coupling_size_MHz": 5.24, "highest_NQR_line_MHz": 1.57}}}, "ground_state": {"method": "r²SCAN+U", "program": "our DFT code", "energy_above_hull_meV_per_atom": 41, "magnetic_order": "ferromagnetic"}, "notes_on_the_results": {"notes": ["By Löwdin's projections, Al's p orbital along the axis of Vzz holds 0.47 electrons, and the two across it 0.46 each on average. These counts move charge from anions to cations, so they compare only between sites with like neighbours, and to about 0.03 electron. In our tests an imbalance of under 0.2 electron followed the gradient poorly.", "Where the asymmetry is near 1, Vzz's sign and axis say little.", "The remaining notes are on the crystal's structure and ground state.", "The crystal's relaxation began in space group P2_1/c with 20 atoms in the primitive cell, and ended within 0.03 Å of the higher symmetry of space group C2/m.", "The electrons with a U may settle in several states, and this is the lowest that a search found in this cell."]}, "run_times": {"this_property": ["Our DFT code, r²SCAN+U single point with electric field gradients (20 atoms, 192 k-points, spin-polarised): 43 s on 16 vCPUs (AMD EPYC).", "Our DFT code, r²SCAN+U single point (20 atoms, 192 k-points, spin-polarised): 43 s on 16 vCPUs (AMD EPYC).", "Together these used 23 vCPU-minutes."]}}